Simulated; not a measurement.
{"formula": "NaCrSi2O6", "space_group": "C2/c", "property": "relaxed structure and ground state", "method": {"name": "r²SCANh", "program": "dft", "in_general": "The crystal is relaxed with density functional theory in a plane-wave PAW code, using r²SCANh, a hybrid of r²SCAN with a tenth of exact exchange, with spin. DFT starts from a learned potential's guess (PET-MAD or PET-OMat) where that lies near the starting structure, and from the starting structure too where the guess goes far. A few collinear magnetic orders are tried wherever a moment survives, and the relaxation keeps the starting symmetry unless such an order lowers it. All this is at 0 K, for perfectly ordered crystals, without zero-point energy, spin–orbit coupling, a Hubbard U or long-range dispersion forces. Here r²SCAN relaxes each crystal first and searches its magnetic orders. r²SCANh then relaxes it again on a coarser k-mesh, and its energy is corrected to the usual mesh by the change that r²SCAN shows between the two. That leaves an error of about 2 meV per atom in an insulator, and up to 20 in a metal. Where both functionals give a crystal no moments and a gap of over 0.15 eV, and r²SCAN shows that the coarser mesh displaces its structure, that is corrected in the same way."}, "values": {"volume_Å3_per_atom": 10.43, "density_g_per_cm3": 3.62, "formation_energy_eV_per_atom": -2.822, "band_gap_eV": 4.34, "least_direct_gap_eV": 4.45, "magnetic_order": "ferromagnetic", "net_spin_moment_μB_per_formula_unit": 3.0, "largest_atomic_spin_moment_μB": 2.42}, "structure": {"cell": {"a": 9.566, "b": 8.691, "c": 5.269, "beta": 107.73}, "sites": [["Na", "4e", 0, 0.201, 0.25], ["Cr", "4e", 0, 0.5922, 0.25], ["Si", "8f", 0.2071, 0.0916, 0.7646], ["O", "8f", 0.114, 0.4204, 0.1372], ["O", "8f", 0.1391, 0.259, 0.6953], ["O", "8f", 0.1468, 0.0091, 0.9891]], "relaxed_in": "r²SCANh", "starting_structure": "a measured one from the Crystallography Open Database", "before_relaxation": {"space_group": "C2/c", "cell": {"a": 9.572, "b": 8.709, "c": 5.268, "beta": 107.5}, "sites": [["Na", "4e", 0, 0.2001, 0.25], ["Cr", "4e", 0, 0.5923, 0.25], ["Si", "8f", 0.2074, 0.0918, 0.7657], ["O", "8f", 0.1137, 0.4216, 0.1366], ["O", "8f", 0.1395, 0.2589, 0.6967], ["O", "8f", 0.1471, 0.0095, 0.9908]]}}, "measured": ["Measured at an unlisted temperature: a = 9.572 Å, b = 8.709 Å, c = 5.268 Å and β = 107.50° (Origlieri et al., American Mineralogist 88, 1025, 2003; COD 9003044). The relaxed volume is 0.4% smaller. In the measured cell, the relaxed fractional coordinates put every atom within 0.02 Å of its measured place."], "notes_on_the_results": {"notes": ["Relaxed NaCrSi₂O₆: space group C2/c, 20 atoms in the primitive cell, 10.43 Å³ per atom, 3.62 g/cm³", "Neighbours: Na has 8 O (6 at 2.36 to 2.41 and 2 at 2.80 Å). Cr has 6 O (2 at 1.94, 2 at 2.00 and 2 at 2.04 Å) [CrO₆ octahedron, angles 81 to 96°]. Si has 4 O (1 at 1.59, 2 at 1.63 and 1 at 1.64 Å) [SiO₄ tetrahedron, angles 106 to 117°]. O1 has 1 Si at 1.63 Å, 2 Cr at 2.00 and 2.04 Å and 1 Na at 2.36 Å. O2 has 1 Si at 1.59 Å, 1 Cr at 1.94 Å (Si–O–Cr 146°) and 1 Na at 2.37 Å. O3 has 2 Si at 1.63 and 1.64 Å (140° apart) and 2 Na at 2.41 and 2.80 Å. The shortest Na–Si distance is 2.98 Å, Si–Si 3.08 Å, Cr–Cr 3.08 Å, Cr–Si 3.17 Å and Na–Cr 3.19 Å.", "Formation energy: −2.822 eV per atom, from bcc Na (space group Im-3m), antiferromagnetic bcc Cr (space group Im-3m), Si (space group Fd-3m) and O₂ molecules.", "Magnetism: undecided, since r²SCANh can't rank its best parallel and opposed orders. The results here are for the one that is ferromagnetic, with a net moment of 3.00 μB per formula unit (μ₀M = 0.335 T). The moments within atomic spheres, whose radii are about 0.4 of each atom's shortest bond and so grow with it, are Cr 2.42 μB. r²SCAN searched the magnetic orders from 11 collinear starts, and its best with opposed spins was then relaxed in r²SCANh too. In r²SCANh that lies 0.2 meV per Cr above parallel spins, which is too little to rank them. In r²SCAN itself, the best order with opposed spins lies 0.3 meV per Cr above parallel spins.", "r²SCAN had relaxed the crystal to 10.50 Å³ per atom.", "Band gap (r²SCANh): 4.34 eV, indirect, from the zone-boundary point k = (0.5, 0.5, 0) to a point near k = (0.06, 0, −0.43). Both edges belong to the majority spin. The least direct gap within one spin is 4.45 eV, at a point near k = (0.06, 0, −0.43). On this structure r²SCAN's gap is 2.93 eV, and its least direct gap within one spin is 2.99 eV. Here k is in the reciprocal axes of the conventional cell."]}, "run_times": {"this_calculation": ["r²SCAN single point, 7 runs (20 atoms): from 4 s (32 k-points, light settings) to 15 s (32 k-points, spin-polarised) on 4 vCPUs, summing to 53 s.", "r²SCAN single point, 14 runs (spin-polarised): from 5 s (40 atoms, 16 k-points, light settings) to 52 s (40 atoms, 96 k-points) on 16 vCPUs, summing to 3.7 min.", "r²SCAN relaxation (20 atoms, 45 k-points, spin-polarised, 6 steps): 8 s on 16 vCPUs (AMD EPYC).", "r²SCANh single point, 2 runs (spin-polarised): 26 s (20 atoms, 32 k-points) and 58 s (40 atoms, 16 k-points) on 16 vCPUs (AMD EPYC).", "PBEsol+U single point, 2 runs (spin-polarised): 11 s (20 atoms, 12 k-points) and 20 s (40 atoms, 6 k-points) on 4 vCPUs (Intel Xeon).", "r²SCANh single point, 2 runs (spin-polarised): 1.9 min (20 atoms, 32 k-points) and 9.3 min (40 atoms, 16 k-points) on 16 vCPUs.", "r²SCANh relaxation, 2 runs (spin-polarised, 5 steps): 93 s (20 atoms, 32 k-points) and 3.1 min (40 atoms, 16 k-points) on 16 vCPUs.", "r²SCAN single point with band energies, 2 runs (20 atoms, 175 k-points, spin-polarised): 13 s (bands at 64 k-points) and 30 s (bands at 107 k-points) on 16 vCPUs.", "r²SCANh single point with band energies (20 atoms, 36 k-points, bands at 2 k-points, spin-polarised): 25 s on 16 vCPUs (AMD EPYC).", "Together these used 6.0 vCPU-hours."]}}